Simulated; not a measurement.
{"material": "amorphous SiO₂/largely crystalline HfO₂ with an oxide layer of 75% Na and 25% Mo", "family": "dipole layers between amorphous silica and largely crystalline hafnia", "design": {"dopant": "Na", "codopant": "Mo", "share": 25}, "added_cations_1e14_per_cm2": {"Mo": 1.81, "Na": 5.44}, "method": "Learned potentials made this structure. NEP89 quenched the two films, and PET-MAD relaxed them, and then, with every mass set to 25 u, melted the middle of the stack at 5000 K, held it at 3200 K for 4.5 ps, cooled it to 1400 K in 9 ps and then to 100 K, and relaxed it. r²SCAN at 500 eV (PAW, Γ point, dipole correction) then relaxed it for up to 12 steps, towards 0.12 eV/Å. Atoms tagged 0 stayed where the potentials put them, and those tagged 2 moved as one body. The undoped stacks' and crystalline oxides' values were calculated beforehand in the DFT code, with the same PAW files. A threshold shift is the vacuum step of a blank, which is the same stack with a layer of HfO₂, less this stack's.", "check_against_measurements": "This method missed its check: for six elements, differences between mean shifts were 0.32 V off, where 0.25 was allowed and predicting no change gives 0.44. That supports a large change's direction, and not its size. The other quantities are unchecked. No measured shift was compared for Mo. No measured shift was compared for Na.", "limits": "There is no silicon channel, gate metal or fixed charge, and the layer was put at the interface by hand. The potentials have no explicit long-range electrostatics. PET-MAD's energies favour large dipoles more than r²SCAN's do, so it probably exaggerates differences between layers. The slab's free faces can set its gap. The melt's height is fixed by an assumed volume for each oxide, which the added thickness mostly repeats.", "note": "This is one small glass. Its step scatters from glass to glass by 0.6 to 1.2 V, depending on the layer, so only the mean of many is a prediction. A state's shares are as the DFT code divides it among the atoms, and another division would give other shares.", "zero_of_the_shifts": "The blank only adds HfO₂ to HfO₂, which should shift nothing, yet its vacuum step lies 0.26 ± 0.05 V from that of the stack with no layer, for an unknown cause. So the zero of these shifts is unsure by about that much, and those from the blank were mostly more negative than the measured ones.", "threshold_shift_of_all_cells_V": {"mean": -1.388, "standard_error": 0.07, "cells": 127, "mean_from_the_stack_with_no_layer": -1.122}, "r2SCAN": {"vacuum_step_hafnia_less_silica_eV": 1.241, "slab_gap_eV": 2.866, "highest_filled_state_shares": {"O": 0.95, "Si": 0.0, "Hf": 0.04, "Mo": 0.0, "Na": 0.01}, "lowest_empty_state_shares": {"O": 0.66, "Si": 0.29, "Hf": 0.0, "Mo": 0.0, "Na": 0.04}, "threshold_shift_V": -2.267, "largest_force_left_eV_per_angstrom": 0.108, "dopants": {"Mo": {"effective_coordination_number": 3.99, "oxygen_bond_angstrom": 1.781, "share_of_its_oxygens_on_Si": 0.0, "share_of_its_oxygens_on_Hf": 0.62}, "Na": {"effective_coordination_number": 4.46, "oxygen_bond_angstrom": 2.369, "share_of_its_oxygens_on_Si": 0.35, "share_of_its_oxygens_on_Hf": 0.54}}, "Si_O_Si_bridges": 45, "oxygens_on_one_Si": 6, "O_O_bonds": 0}, "structure_from_the_learned_potentials": {"cell_angstrom": [10.5, 10.5, 29.0], "elements": "O Si O Si O O O O O O Si O Si O O O O Si O Si O O O Si O O Si O O O O Si Si Si O O Si O Si O O O O O O O Si Si Si O Si O Si Si O Si O O O O Si O Si Si O O O O O O Si O O Hf O O O O O O O Hf O O Hf O O Hf Hf Hf Hf O O O O O Hf O O O O O Hf O Hf Hf Hf O Hf O Hf Hf O O O Hf O Hf Hf O O O O Hf O O O O O O Hf O O Hf O O Hf O O Hf Hf O O O Mo O Na Na O O O O O Na O Na O Na Na Mo O", "tags": "10001100010110110101101110011001111100011100111000100111100001000000010011211212221112221112221121211221212112211211211221221222211222112112221111111111111111111", "positions_angstrom": [[1.199, 2.916, 10.398], [8.499, 0.38, 6.509], [6.005, 5.307, 8.101], [9.253, 5.872, 7.044], [7.294, 2.18, 12.089], [6.998, 3.805, 10.0], [2.183, 1.842, 8.29], [8.112, 10.235, 7.952], [0.698, 2.908, 6.369], [6.131, 9.079, 9.523], [9.8, 2.844, 7.216], [9.929, 5.984, 10.631], [0.986, 1.716, 9.367], [5.594, 0.103, 7.482], [3.061, 3.426, 12.156], [9.334, 0.709, 11.739], [1.512, 9.627, 7.958], [6.624, 8.619, 11.041], [10.091, 1.973, 8.553], [9.273, 7.263, 9.882], [4.444, 4.224, 9.95], [7.318, 10.379, 5.497], [7.092, 0.938, 9.855], [4.23, 4.393, 11.597], [7.099, 9.902, 11.911], [7.854, 5.862, 6.212], [1.434, 7.113, 6.195], [1.142, 8.976, 11.981], [2.534, 8.492, 9.931], [1.994, 0.681, 5.929], [9.397, 4.352, 7.582], [1.087, 9.247, 10.455], [10.26, 0.831, 13.117], [1.473, 3.046, 11.98], [10.241, 6.576, 13.154], [5.322, 7.959, 11.728], [5.011, 2.874, 6.294], [5.503, 6.865, 5.994], [4.252, 7.87, 6.002], [7.874, 7.616, 10.686], [3.006, 7.765, 13.48], [1.083, 0.325, 10.149], [9.069, 6.907, 8.307], [4.816, 9.271, 5.286], [10.266, 8.537, 9.842], [3.86, 5.934, 11.869], [7.156, 3.72, 11.634], [2.5, 8.381, 8.35], [2.096, 2.129, 6.685], [8.59, 2.023, 6.486], [4.414, 7.126, 12.943], [5.71, 4.23, 5.713], [5.738, 3.947, 8.977], [9.862, 5.364, 12.145], [8.358, 4.643, 12.221], [7.742, 0.805, 11.373], [0.484, 4.23, 12.437], [1.685, 7.072, 7.814], [0.053, 6.23, 6.076], [9.991, 10.393, 6.203], [1.025, 9.971, 6.428], [5.706, 4.153, 12.268], [6.66, 10.376, 8.664], [6.28, 5.552, 6.5], [3.852, 8.416, 7.468], [5.303, 1.534, 5.412], [3.381, 3.003, 6.26], [5.571, 2.79, 7.838], [1.128, 8.597, 5.6], [1.152, 1.633, 12.718], [5.718, 0.02, 5.859], [2.946, 6.941, 5.509], [8.224, 2.615, 19.508], [8.135, 9.321, 18.351], [6.416, 9.268, 21.894], [10.212, 8.345, 18.609], [8.071, 7.856, 19.732], [6.413, 4.021, 21.896], [6.495, 0.216, 18.157], [8.166, 3.695, 23.707], [8.165, 8.946, 23.708], [4.663, 5.136, 22.189], [4.738, 0.119, 20.05], [1.1, 0.082, 19.982], [9.878, 1.536, 19.644], [9.914, 9.269, 21.891], [1.172, 1.253, 23.654], [8.164, 10.384, 22.181], [3.01, 6.645, 19.528], [2.885, 1.703, 19.49], [9.747, 6.612, 19.612], [9.917, 1.295, 21.7], [4.666, 1.253, 23.654], [2.912, 4.022, 21.896], [4.882, 10.467, 16.253], [2.703, 8.255, 18.308], [4.666, 10.383, 22.182], [6.124, 2.675, 17.722], [1.163, 3.693, 23.714], [3.215, 2.813, 17.811], [0.475, 7.412, 15.589], [6.415, 6.545, 21.705], [2.914, 7.799, 23.286], [8.54, 9.078, 16.354], [2.914, 2.546, 23.281], [1.035, 8.057, 13.692], [9.915, 2.549, 23.282], [1.142, 5.838, 19.989], [9.616, 0.135, 15.807], [1.16, 8.946, 23.708], [1.164, 5.134, 22.189], [1.224, 9.609, 18.154], [1.029, 2.621, 19.43], [2.917, 1.299, 21.694], [8.184, 0.091, 20.084], [4.66, 9.414, 18.446], [4.66, 3.693, 23.71], [6.385, 6.701, 19.478], [4.647, 4.141, 18.394], [9.918, 4.018, 21.895], [8.158, 1.256, 23.652], [10.418, 9.853, 13.901], [1.171, 6.506, 23.658], [1.163, 10.385, 22.181], [5.269, 2.52, 15.206], [2.919, 6.549, 21.702], [2.913, 9.274, 21.899], [9.914, 6.545, 21.704], [8.166, 6.505, 23.66], [3.201, 5.481, 17.983], [6.488, 1.597, 19.636], [6.413, 1.296, 21.696], [4.666, 8.943, 23.708], [6.416, 7.797, 23.286], [4.724, 2.702, 19.895], [8.327, 5.831, 15.356], [9.915, 7.801, 23.284], [4.663, 5.362, 20.091], [8.156, 5.405, 20.05], [6.413, 2.548, 23.279], [8.166, 5.135, 22.187], [4.665, 6.502, 23.664], [3.011, 0.233, 18.146], [6.176, 5.424, 17.947], [5.979, 1.392, 16.326], [9.657, 0.482, 17.902], [8.01, 4.197, 18.01], [4.57, 6.908, 9.778], [9.827, 5.659, 17.741], [1.036, 10.264, 16.284], [7.604, 1.075, 15.778], [9.614, 1.605, 14.354], [6.343, 8.23, 17.939], [6.722, 7.712, 15.654], [4.695, 7.883, 19.796], [2.804, 1.252, 16.053], [0.359, 4.532, 15.488], [1.363, 4.206, 17.843], [6.235, 4.727, 14.644], [9.976, 5.928, 15.933], [5.413, 6.699, 14.064]]}, "structure_after_r2SCAN": {"cell_angstrom": [10.5, 10.5, 29.0], "elements": "O Si O Si O O O O O O Si O Si O O O O Si O Si O O O Si O O Si O O O O Si Si Si O O Si O Si O O O O O O O Si Si Si O Si O Si Si O Si O O O O Si O Si Si O O O O O O Si O O Hf O O O O O O O Hf O O Hf O O Hf Hf Hf Hf O O O O O Hf O O O O O Hf O Hf Hf Hf O Hf O Hf Hf O O O Hf O Hf Hf O O O O Hf O O O O O O Hf O O Hf O O Hf O O Hf Hf O O O Mo O Na Na O O O O O Na O Na O Na Na Mo O", "tags": "10001100010110110101101110011001111100011100111000100111100001000000010011211212221112221112221121211221212112211211211221221222211222112112221111111111111111111", "positions_angstrom": [[1.168, 2.924, 10.402], [8.499, 0.38, 6.509], [6.005, 5.307, 8.101], [9.253, 5.872, 7.044], [7.27, 2.178, 12.068], [6.995, 3.812, 9.998], [2.183, 1.842, 8.29], [8.112, 10.235, 7.952], [0.698, 2.908, 6.369], [6.128, 9.076, 9.511], [9.8, 2.844, 7.216], [9.898, 5.931, 10.59], [0.983, 1.723, 9.373], [5.594, 0.103, 7.482], [3.037, 3.408, 12.134], [9.316, 0.7, 11.67], [1.512, 9.627, 7.958], [6.602, 8.61, 11.04], [10.091, 1.973, 8.553], [9.268, 7.246, 9.892], [4.437, 4.224, 9.942], [7.318, 10.379, 5.497], [7.063, 0.952, 9.835], [4.211, 4.382, 11.601], [7.068, 9.911, 11.885], [7.854, 5.862, 6.212], [1.434, 7.113, 6.195], [1.178, 9.109, 12.021], [2.528, 8.489, 9.931], [1.994, 0.681, 5.929], [9.397, 4.352, 7.582], [1.093, 9.26, 10.487], [10.182, 0.84, 13.101], [1.438, 3.05, 11.991], [10.208, 6.645, 13.069], [5.304, 7.939, 11.724], [5.011, 2.874, 6.294], [5.503, 6.865, 5.994], [4.252, 7.87, 6.002], [7.867, 7.619, 10.673], [2.928, 7.752, 13.447], [1.086, 0.322, 10.114], [9.069, 6.907, 8.307], [4.816, 9.271, 5.286], [10.289, 8.5, 9.894], [3.832, 5.922, 11.867], [7.142, 3.723, 11.642], [2.5, 8.381, 8.35], [2.096, 2.129, 6.685], [8.59, 2.023, 6.486], [4.351, 7.128, 12.956], [5.71, 4.23, 5.713], [5.738, 3.947, 8.977], [9.843, 5.377, 12.134], [8.344, 4.651, 12.218], [7.722, 0.808, 11.354], [0.479, 4.264, 12.44], [1.685, 7.072, 7.814], [0.053, 6.23, 6.076], [9.991, 10.393, 6.203], [1.025, 9.971, 6.428], [5.688, 4.154, 12.253], [6.66, 10.376, 8.664], [6.28, 5.552, 6.5], [3.852, 8.416, 7.468], [5.303, 1.534, 5.412], [3.381, 3.003, 6.26], [5.571, 2.79, 7.838], [1.128, 8.597, 5.6], [1.086, 1.648, 12.719], [5.718, 0.02, 5.859], [2.946, 6.941, 5.509], [7.997, 2.987, 19.53], [7.897, 9.688, 18.409], [6.174, 9.685, 21.943], [9.989, 8.696, 18.657], [7.836, 8.253, 19.803], [6.172, 4.439, 21.944], [6.273, 0.596, 18.208], [7.925, 4.112, 23.755], [7.924, 9.364, 23.756], [4.422, 5.553, 22.238], [4.492, 0.534, 20.087], [0.832, 0.452, 20.037], [9.645, 1.894, 19.684], [9.673, 9.687, 21.939], [0.931, 1.67, 23.702], [7.923, 10.802, 22.229], [2.773, 7.029, 19.578], [2.674, 2.092, 19.542], [9.516, 7.001, 19.688], [9.676, 1.712, 21.748], [4.425, 1.67, 23.702], [2.67, 4.44, 21.945], [4.651, 10.798, 16.341], [2.462, 8.637, 18.371], [4.424, 10.8, 22.23], [5.892, 3.037, 17.698], [0.921, 4.11, 23.763], [2.994, 3.193, 17.848], [0.347, 7.584, 15.578], [6.173, 6.963, 21.753], [2.673, 8.216, 23.334], [8.342, 9.31, 16.402], [2.673, 2.964, 23.33], [0.951, 8.118, 13.701], [9.674, 2.966, 23.33], [0.907, 6.215, 20.037], [9.397, 0.354, 15.842], [0.919, 9.364, 23.757], [0.923, 5.551, 22.237], [0.985, 9.982, 18.22], [0.797, 2.974, 19.465], [2.676, 1.717, 21.742], [7.958, 0.479, 20.123], [4.409, 9.8, 18.508], [4.419, 4.11, 23.758], [6.151, 7.092, 19.533], [4.42, 4.542, 18.414], [9.676, 4.436, 21.944], [7.916, 1.674, 23.7], [10.316, 9.894, 13.905], [0.929, 6.923, 23.706], [0.922, 10.803, 22.229], [5.082, 2.765, 15.162], [2.678, 6.966, 21.75], [2.672, 9.691, 21.948], [9.673, 6.962, 21.753], [7.925, 6.922, 23.708], [2.972, 5.879, 18.019], [6.262, 1.986, 19.683], [6.172, 1.713, 21.744], [4.424, 9.36, 23.756], [6.174, 8.214, 23.334], [4.514, 3.114, 19.917], [8.194, 6.036, 15.359], [9.674, 8.219, 23.332], [4.433, 5.758, 20.119], [7.915, 5.804, 20.08], [6.171, 2.965, 23.328], [7.925, 5.552, 22.235], [4.424, 6.92, 23.712], [2.754, 0.617, 18.206], [5.957, 5.821, 17.957], [5.775, 1.702, 16.362], [9.419, 0.821, 17.904], [7.774, 4.577, 18.085], [4.504, 6.874, 9.845], [9.617, 5.993, 17.803], [0.814, 10.558, 16.321], [7.41, 1.362, 15.828], [9.437, 1.675, 14.229], [6.112, 8.61, 18.006], [6.486, 7.75, 15.884], [4.456, 8.278, 19.846], [2.592, 1.624, 16.147], [0.174, 4.71, 15.634], [1.159, 4.567, 17.953], [6.192, 4.833, 14.76], [9.812, 6.142, 16.011], [5.331, 6.724, 14.097]]}, "run_times": ["melt and quench of 2 cells with the learned potential PET-MAD, 64 runs (161 atoms): 1,928 to 7,036 s each on 4 vCPUs (AMD EPYC, Intel Xeon).", "r²SCAN relaxation, 127 runs (161 atoms): 103 to 718 s each on 16 vCPUs (AMD EPYC, Intel Xeon).", "HSE06 single point, 4 runs (161 atoms): 745 to 790 s each on 16 vCPUs (AMD EPYC, Intel Xeon)."]}